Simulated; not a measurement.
{"conductor": "W (bcc)", "boundary": "Σ5 (790)/(11 -3 0)[001] asymmetric tilt boundary", "disorientation_deg": 36.9, "series": ["The resistance of grain boundaries in W (bcc): the misorientation of the (310) twin, on other planes through [001]", "The resistance of the Σ5 (790)/(11 -3 0)[001] asymmetric tilt boundary in cubic conductors"], "method": "Landauer transmission at zero bias between two semi-infinite perfect crystals, from plane-wave PAW DFT in our DFT code, in r²SCAN, PBEsol, LAK (the meta-GGA of Lebeda, Aschebrock and Kümmel) and PBEsol+SOC (with spin–orbit coupling), all on one structure. The junction's potential comes from a slab of 205 atoms, with about 15 Å or more of each crystal, k-points that span 38 Å or more, a Gaussian smearing of 0.1 eV and no search for lower electronic states. Each crystal's potential comes from a bulk run of its own. The plane waves fade out smoothly around 330 eV in r²SCAN, 330 eV in PBEsol, 570 eV in LAK and 330 eV in PBEsol+SOC. The conductance per area, G, is averaged over the electrons' energies at 300 K, with the atoms at rest, and is summed over 1,297 inequivalent k-points in r²SCAN, which the program refined. With G₁ and G₂ the perfect crystals' ballistic conductances, the specific resistance is 1/G − (1/G₁ + 1/G₂)/2, a formula that takes the arriving electrons' directions to be randomised. 1 fΩ m² is 10⁻¹⁵ Ω m². In r²SCAN, PBEsol, LAK and PBEsol+SOC we left out the program's second self-consistent run, at 300 K and on refined k-points.", "structure_found_by": "The clean boundary is flat, ordered and at 0 K. 2,331 trials on interatomic potentials, ranked by the learned potential PET-MAD, proposed its forms. r²SCAN relaxed the best in a periodic bicrystal, whose boundaries are about 15 Å apart, and this is the lowest that ended soundly, or the simplest that ties with it. It was then set between two perfect crystals at r²SCAN's lattice, which were held at the offset of that bicrystal's grains, and r²SCAN relaxed the 27 Å between them again, in a slab with about 7 Å or more of each.", "tests": "On 15 ordered grain boundaries in 11 conductors, 25 Å of each crystal in the slab changed the resistance by at most 0.5%. Relaxing a region about 10 Å thicker around each of those boundaries changed its resistance by at most 2%. As a second code, SIESTA with TBtrans repeated 200 of our smaller ordered boundaries in PBEsol, on the same structures and by the same formula. Of those, 95 had a guest, and 183 were drawn at random. It gave no result on 2 more. Our DFT code's whole resistance differed from SIESTA's by a median 1.3%, and by at most 20%.", "lab_check": "This method missed its lab check. As a share of what measured polycrystals show for each boundary crossed, which is itself uncertain by up to twofold, the median resistance of clean coincidence boundaries was about 90% in Al, 20% in Cu and 20% in Ni. Against less certain measurements it was about 50% in Au and 80% in Mo. Aluminium's coherent twin resisted 9 times as much as in its one measurement, in each of two programs. Earlier studies by this method missed too, as real boundaries in bulk metals resisted more than the calculated ones.", "results": {"r²SCAN": {"specific_resistance_fOhm_m2": 1.54, "conductance_per_fOhm_m2": 0.3663, "perfect_crystal's_ballistic_conductance_per_fOhm_m2": {"lower grain": 0.816, "upper grain": 0.873}, "percent_of_channels_reflected": {"lower grain": 55.1, "upper grain": 58.1}, "percent_that_must_reflect_for_want_of_a_channel_at_the_same_wavevector_of_this_cell": {"lower grain": 2.0, "upper grain": 8.0}, "program's_estimate_of_the_k_sum's_error_in_the_conductance_percent": 0.9}, "PBEsol": {"specific_resistance_fOhm_m2": 1.42, "conductance_per_fOhm_m2": 0.4002, "perfect_crystal's_ballistic_conductance_per_fOhm_m2": {"lower grain": 0.898, "upper grain": 0.953}, "percent_of_channels_reflected": {"lower grain": 55.4, "upper grain": 58.0}, "percent_that_must_reflect_for_want_of_a_channel_at_the_same_wavevector_of_this_cell": {"lower grain": 3.0, "upper grain": 9.0}, "program's_estimate_of_the_k_sum's_error_in_the_conductance_percent": 0.8}, "LAK": {"specific_resistance_fOhm_m2": 1.76, "conductance_per_fOhm_m2": 0.3215, "perfect_crystal's_ballistic_conductance_per_fOhm_m2": {"lower grain": 0.712, "upper grain": 0.772}, "percent_of_channels_reflected": {"lower grain": 54.8, "upper grain": 58.4}, "percent_that_must_reflect_for_want_of_a_channel_at_the_same_wavevector_of_this_cell": {"lower grain": 1.0, "upper grain": 9.0}, "program's_estimate_of_the_k_sum's_error_in_the_conductance_percent": 0.8}, "PBEsol+SOC": {"specific_resistance_fOhm_m2": 1.63, "conductance_per_fOhm_m2": 0.3443, "perfect_crystal's_ballistic_conductance_per_fOhm_m2": {"lower grain": 0.763, "upper grain": 0.81}, "percent_of_channels_reflected": {"lower grain": 54.9, "upper grain": 57.5}, "percent_that_must_reflect_for_want_of_a_channel_at_the_same_wavevector_of_this_cell": {"lower grain": 3.0, "upper grain": 8.0}, "program's_estimate_of_the_k_sum's_error_in_the_conductance_percent": 0.7}}, "range_across_methods_as_percent_of_their_mean": 21.6, "resistivity_that_one_such_boundary_across_a_line_every_10_nm_would_add_uOhm_cm": {"r²SCAN": 15.4, "PBEsol": 14.2, "LAK": 17.6, "PBEsol+SOC": 16.3}, "copper_calculated_likewise": {"boundary": "Σ5 (210)[001] symmetric tilt boundary", "specific_resistance_fOhm_m2": {"r²SCAN": 0.142, "PBEsol": 0.14, "LAK": 0.146}, "this_boundary's_over_that": {"r²SCAN": 11, "PBEsol": 10, "LAK": 12}}, "the_boundary": {"about": "In r²SCAN, for the clean boundary in the periodic bicrystal. A bond joins atoms within 3.83 Å. An atom is disturbed if its neighbours lie, as a root mean square, over a tenth of the shortest bond from their places in either grain.", "lattice_constants_A": [3.169, 3.169, 3.169], "energy_J_m2": 2.915, "excess_volume_A3_per_A2": 0.32, "repeat's_area_A2": 57.3, "the_boundary's_plane_is": "no mirror or glide plane", "disturbed_atoms_per_nm2": 33.2, "net_bonds_missing_per_nm2": 14.0, "shortest_distances_A": {"bicrystal": {"W–W": 2.53}, "bulk": {"W–W": 2.74}}}, "its_electrons": {"method": "r²SCAN", "percent_reflected_at_0.15_eV_below_the_Fermi_level_at_it_and_0.15_eV_above": [55, 57, 60], "least_and_most_Bader_charge_e": {"between_the_crystals": {"W": [-0.13, 0.11]}, "in_the_lower_crystal": {"W": 0.01}}}, "structure": {"repeat_in_the_plane_A": [[3.169, 0.0, 0.0], [1.5845, 18.066, 0.0]], "lower_crystal": {"fills_the_heights_below_A": 0.915, "vectors_A": [[3.169, 0.0, 0.0], [-1.5845, 18.066, 0.0], [1.5845, -2.2235, 0.2779]], "atoms_A": [["W", 0.792, 1.112, 6.891]]}, "atoms_between_A": [["W", 2.378, 11.673, 1.05], ["W", 3.962, 9.449, 1.33], ["W", 2.377, 7.225, 1.608], ["W", 0.792, 5.003, 1.888], ["W", 2.378, 2.782, 2.164], ["W", 0.792, 0.559, 2.443], ["W", 3.962, 16.4, 2.718], ["W", 2.378, 14.176, 2.998], ["W", 3.962, 11.951, 3.275], ["W", 2.378, 9.726, 3.554], ["W", 0.793, 7.503, 3.835], ["W", 2.377, 5.281, 4.116], ["W", 0.792, 3.062, 4.393], ["W", 2.377, 0.84, 4.664], ["W", 2.378, 16.679, 4.942], ["W", 3.963, 14.452, 5.216], ["W", 2.379, 12.228, 5.495], ["W", 3.963, 10.004, 5.775], ["W", 2.379, 7.78, 6.058], ["W", 0.792, 5.559, 6.341], ["W", 2.377, 3.344, 6.622], ["W", 0.792, 1.121, 6.888], ["W", 3.963, 16.956, 7.155], ["W", 2.383, 14.723, 7.439], ["W", 3.965, 12.502, 7.718], ["W", 2.381, 10.285, 8.0], ["W", 0.792, 8.058, 8.277], ["W", 2.379, 5.839, 8.575], ["W", 0.791, 3.628, 8.859], ["W", 2.373, 1.405, 9.1], ["W", 2.378, 17.23, 9.366], ["W", 3.97, 14.989, 9.654], ["W", 2.388, 12.77, 9.953], ["W", 3.968, 10.571, 10.231], ["W", 2.383, 8.358, 10.477], ["W", 0.798, 6.111, 10.805], ["W", 2.373, 3.922, 11.125], ["W", 0.771, 1.69, 11.299], ["W", 3.973, 17.485, 11.544], ["W", 2.396, 15.247, 11.864], ["W", 3.987, 13.031, 12.19], ["W", 2.38, 10.863, 12.501], ["W", 0.787, 8.652, 12.652], ["W", 2.445, 6.417, 12.997], ["W", 2.301, 1.94, 13.446], ["W", 0.717, 4.203, 13.532], ["W", 2.439, 17.686, 13.705], ["W", 3.995, 15.503, 14.098], ["W", 2.484, 13.304, 14.381], ["W", 2.27, 8.793, 14.767], ["W", 3.91, 11.094, 14.93], ["W", 1.914, 6.17, 15.498], ["W", 0.568, 1.467, 15.538], ["W", 2.165, 16.528, 16.151], ["W", 2.121, 3.446, 16.38], ["W", 3.703, 8.273, 16.783], ["W", 1.871, 13.225, 16.867], ["W", 2.123, 0.311, 17.343], ["W", 0.471, 5.282, 17.555], ["W", 2.094, 10.307, 17.636], ["W", 3.649, 15.269, 17.988], ["W", 0.519, 2.274, 18.424], ["W", 2.081, 7.22, 18.665], ["W", 3.61, 12.213, 18.797], ["W", 2.092, 17.23, 19.216], ["W", 2.095, 4.194, 19.49], ["W", 3.665, 9.207, 19.694], ["W", 2.054, 14.175, 19.943], ["W", 2.093, 1.125, 20.321], ["W", 3.668, 6.134, 20.597], ["W", 2.073, 11.135, 20.771], ["W", 3.661, 16.109, 21.098], ["W", 0.502, 3.073, 21.434], ["W", 2.079, 8.095, 21.661], ["W", 3.651, 13.065, 21.899], ["W", 0.502, -0.003, 22.245], ["W", 2.085, 5.024, 22.528], ["W", 3.661, 10.027, 22.755], ["W", 2.075, 15.002, 23.037], ["W", 2.087, 1.953, 23.357], ["W", 3.668, 6.976, 23.622], ["W", 2.076, 11.963, 23.859], ["W", 3.666, 16.952, 24.166], ["W", 0.5, 3.908, 24.467], ["W", 2.081, 8.919, 24.715], ["W", 3.664, 13.901, 24.987], ["W", 0.499, 0.84, 25.293], ["W", 2.083, 5.858, 25.568], ["W", 3.665, 10.856, 25.825], ["W", 2.082, 15.845, 26.11], ["W", 2.085, 2.79, 26.401], ["W", 3.668, 7.802, 26.67], ["W", 2.081, 12.795, 26.941], ["W", 3.669, 17.793, 27.228], ["W", 0.499, 4.739, 27.511], ["W", 2.082, 9.741, 27.781], ["W", 3.667, 14.738, 28.056]], "upper_crystal": {"fills_the_heights_above_A": 28.198, "vectors_A": [[-3.169, 0.0, 0.0], [1.5845, -18.066, 0.0], [-1.5845, 5.0029, 0.2779]], "atoms_A": [["W", 3.669, 13.072, 21.944]]}}, "run_times": ["r²SCAN relaxation between two leads, in our DFT code (147 atoms): 35 s on one H100.", "r²SCAN transmission in our DFT code (205 atoms): 851 s on one H100.", "PBEsol transmission in our DFT code (205 atoms): 857 s on one H100.", "LAK transmission in our DFT code (205 atoms): 975 s on one H100.", "PBEsol+SOC transmission in our DFT code (205 atoms): 5,493 s on one H100."]}